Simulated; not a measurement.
{"formula": "C3H5N3O8", "space_group": "Cmc2_1", "property": "refractive index and optical absorption", "method": {"name": "r²SCAN+rVV10 by independent particles, moved to HSE06's gap, without excitons, local fields, phonons or spin–orbit coupling", "program": "dft", "known_error": "In our tests on three crystals of molecules or rare-gas atoms the refractive index was 6 to 9% too high, partly because their relaxed cells are denser than the measured ones."}, "notes": ["Local fields, which are strong in a molecule or a molecular ion, would lower the index most along its bonds, and can halve the birefringence, though they hardly changed a carbonate's.", "The onsets rest on HSE06's gap, which is too narrow in such crystals, and leave out excitons, which lower a real edge and so take back much of that error, or reverse it. In our two tests, that gap lay 0.3 and 0.4 eV above the measured edge of absorption.", "Coordinates of k are in the reciprocal axes of the conventional cell.", "The remaining notes are on the crystal's structure and ground state.", "In a crystal of molecules, the gap in r²SCAN+rVV10 was typically 35 to 45% narrower than by G₀W₀ in our tests."], "values": {"refractive_index_at_long_wavelengths": 1.64, "electronic_permittivity": 2.69, "refractive_index_at_589_nm": 1.66, "refractive_index_at_589_nm_by_polarisation": {"along a": 1.69, "along b": 1.71, "along c": 1.59}, "birefringence_at_long_wavelengths": 0.106, "birefringence_at_589_nm": 0.115, "abbe_number": 43, "onset_of_direct_absorption_at_1_per_μm_eV": 5.89, "onset_above_band_gap_eV": 0.32, "onset_of_direct_absorption_at_10_per_μm_eV": 6.29, "direct_absorption_at_589_nm_per_μm": 0, "efficiency_of_an_ideal_solar_cell_0.5_μm_thick_by_direct_absorption_percent": 0.0}, "structure": {"cell": {"a": 13.913, "b": 9.367, "c": 5.669}, "sites": [["C", "4a", 0, 0.2282, 0], ["C", "8b", 0.088, 0.3018, 0.1023], ["H", "4a", 0, 0.1133, 0.0277], ["H", "8b", 0.0888, 0.4142, 0.054], ["H", "8b", 0.087, 0.2917, 0.2935], ["O", "4a", 0, 0.1443, 0.6097], ["O", "4a", 0, 0.3728, 0.6627], ["O", "8b", 0.1587, 0.0668, 0.2616], ["O", "8b", 0.177, 0.2497, 0.0093], ["O", "8b", 0.2088, 0.4064, 0.5618], ["N", "4a", 0, 0.2496, 0.7353], ["N", "8b", 0.2115, 0.1243, 0.1238]], "relaxed_in": "r²SCAN+rVV10", "starting_structure": "a measured one from the Crystallography Open Database"}, "ground_state": {"method": "r²SCAN+rVV10", "program": "dft", "energy_above_hull_meV_per_atom": 747, "magnetic_order": "none"}, "notes_on_the_results": {"notes": ["Every transition is moved up by 1.52 eV, which makes the least direct gap 5.61 eV, as in HSE06. The band gap in HSE06 is 5.57 eV, and without phonons nothing is absorbed between the two.", "The transition across r²SCAN+rVV10's least direct gap, at the zone-boundary point k = (0, 0, 0.5), is forbidden or nearly so: its Kane energy 2|p|²/m is under 0.01 eV. The first transition at that point whose mean Kane energy is 1 eV or more lies 0.85 eV higher.", "Some polarisation reaches 1 per μm at 5.61 eV, and at 5.96 eV all of them do, a spread of 0.36 eV. By axis, it is first reached at 5.61 eV along a, 5.89 eV along b and 5.89 eV along c. In between, the strongest absorption falls back to 0.81 per μm, at 5.88 eV.", "Up to 13 eV, the mean ε₂, smoothed by 0.1 eV, has peaks of 3.7 at 6.6 eV, 3.8 at 7.7 eV and 2.8 at 10.6 eV.", "The remaining notes are on the crystal's structure and ground state.", "Its volume ends 7% smaller than in the measured structure from which it began. The calculation leaves out thermal and zero-point expansion."]}, "run_times": {"this_property": ["HSE06 single point with band energies (38 atoms, 16 k-points, bands at 2 k-points): 24 s on 16 vCPUs (AMD EPYC).", "r²SCAN+rVV10 single point with independent-particle optics (38 atoms, 54 k-points, 171 bands, k·p interpolation between the k-points): 26 s on 16 vCPUs (AMD EPYC).", "r²SCAN+rVV10 single point with independent-particle optics (38 atoms, 54 k-points, 1 k-point for the optics, 58 empty bands): 24 s on 16 vCPUs (AMD EPYC).", "Together these used 20 vCPU-minutes."]}}